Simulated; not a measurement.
{"formula": "Nd10OSe14", "space_group": "I4_1/acd", "property": "relaxed structure and ground state", "method": {"name": "PBE", "program": "our DFT code", "in_general": "The crystal is relaxed with density functional theory in our DFT code, a plane-wave PAW code, using PBE, a GGA functional, with spin. DFT starts from a learned potential's guess (PET-MAD or PET-OMat) where that lies near the starting structure, and from the starting structure too where the guess goes far. A few collinear magnetic orders are tried wherever a moment survives, and the relaxation keeps the starting symmetry unless such an order lowers it. All this is at 0 K, for perfectly ordered crystals, without zero-point energy, spin–orbit coupling, a Hubbard U or long-range dispersion forces.", "caveats": ["Holding 4f in the core can leave false steps in formation energy against La and Lu, which keep it in the valence. We haven't measured them in PBE. A frozen 4f shell overstates the lanthanides' contraction. In our r²SCAN tests against measured cells, insulators' volumes were typically 2% too large with Pr or Nd and 1 to 2% too small with Dy to Tm, against 0.5% too large with Y, La or Lu.", "Our PAW files hold the 4f electrons of Nd in the core, as those of a trivalent ion, so its 4f moments and levels are left out unless a method treats that shell by name."]}, "notes": ["Nd is calculated as trivalent, with its 4f electrons held in the core, so their moment and levels are left out. Its PAW file is pslibrary's, regenerated by Quantum ESPRESSO 7.5's atomic code with an added f projector that was set by agreement with VASP.", "Holding 4f in the core can leave false steps in formation energy against La and Lu, which keep it in the valence. We haven't measured them in PBE. A frozen 4f shell overstates the lanthanides' contraction. In our r²SCAN tests against measured cells, insulators' volumes were typically 2% too large with Pr or Nd and 1 to 2% too small with Dy to Tm, against 0.5% too large with Y, La or Lu."], "values": {"volume_Å3_per_atom": 25.88, "density_g_per_cm3": 6.58, "formation_energy_eV_per_atom": -1.988, "band_gap_eV": 1.42, "least_direct_gap_eV": 1.45, "magnetic_order_without_4f_moments": "none"}, "structure": {"origin_choice": 2, "cell": {"a": 15.757, "c": 20.849}, "sites": [["Nd", "16f", 0.134, 0.384, 0.125], ["Nd", "32g", 0.0051, 0.1214, 0.8094], ["Nd", "32g", 0.1295, 0.0272, 0.0474], ["O", "8a", 0, 0.25, 0.375], ["Se", "16e", 0.3535, 0, 0.25], ["Se", "32g", 0.0229, 0.1181, 0.5031], ["Se", "32g", 0.0384, 0.0696, 0.1717], ["Se", "32g", 0.156, 0.0719, 0.9068]], "relaxed_in": "PBE", "starting_structure": "a measured one from the Crystallography Open Database", "before_relaxation": {"space_group": "I4_1/acd", "origin_choice": 2, "cell": {"a": 15.598, "c": 20.629}, "sites": [["Nd", "16f", 0.1338, 0.3838, 0.125], ["Nd", "32g", 0.0046, 0.1208, 0.8093], ["Nd", "32g", 0.1296, 0.0269, 0.0474], ["O", "8a", 0, 0.25, 0.375], ["Se", "16e", 0.354, 0, 0.25], ["Se", "32g", 0.0225, 0.1188, 0.5024], ["Se", "32g", 0.0388, 0.0706, 0.1716], ["Se", "32g", 0.157, 0.0711, 0.9073]]}}, "measured": ["The calculation began from the structure of COD 1508489 (Weber et al., Crystals, 2012, doi:10.3390/cryst2031136)."], "notes_on_the_results": {"notes": ["Relaxed Nd₁₀OSe₁₄: space group I4_1/acd, 100 atoms in the primitive cell, 25.88 Å³ per atom, 6.58 g/cm³", "Neighbours: Nd1 has 8 Se at 2.98 to 3.19 Å. Nd2 has 1 O at 2.45 Å and 7 Se at 2.91 to 3.47 Å [1 more Se at 4.06 Å]. Nd3 has 8 Se (7 at 2.94 to 3.08 and 1 at 3.58 Å) and 1 Nd at 3.85 Å. O has 4 Nd at 2.45 Å. Se1 has 6 Nd (2 at 2.97 and 4 at 3.19 Å). Se2 has 5 Nd (4 at 2.91 to 3.09 and 1 at 3.47 Å). Se3 has 5 Nd at 2.98 to 3.11 Å. Se4 has 6 Nd at 3.00 to 3.58 Å.", "Formation energy: −1.988 eV per atom, from double hcp Nd (space group P6_3/mmc), O₂ molecules and trigonal Se (space group P3_121).", "Magnetism: no moments survive from a start with parallel spins. Nd's 4f moment is left out, since its 4f electrons are held in the core.", "Band gap (PBE): 1.42 eV, indirect, from Γ to a point near k = (0, 0, 0.33). At their nearest, the two edges' k-points lie 0.10 Å⁻¹ apart. The least direct gap is 1.45 eV, at Γ. Here k is in the reciprocal axes of the conventional cell."]}, "run_times": {"this_calculation": ["The learned potential PET-OMat, first guess at the structure, which DFT may not use (100 atoms): 11 s on 4 vCPUs (AMD EPYC).", "Our DFT code, PBE single point, 2 runs (100 atoms): 80 s (16 k-points) and 3.1 min (4 k-points, spin-polarised) on 16 vCPUs (AMD EPYC).", "Our DFT code, PBE relaxation (100 atoms, 4 k-points, 5 steps): 8.4 min on 16 vCPUs (Intel Xeon).", "Our DFT code, PBE single point with band energies, 2 runs (100 atoms, 4 k-points): 3.0 min (bands at 9 k-points) and 6.3 min (bands at 25 k-points) on 16 vCPUs (AMD EPYC).", "Together these used 5.9 vCPU-hours."]}}